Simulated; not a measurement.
{"formula": "BiInSe2", "space_group": "R3m", "property": "orbital make-up of the electronic states", "method": {"name": "r²SCAN+rVV10, with Löwdin's projections of the states", "program": "our DFT code", "known_error": "In our tests on 61 crystals, our DFT code and VASP agreed within 0.05 eV on a centre and 1 point on a share nine times in ten, but another choice of orbitals often changes a share by 10 to 60% of itself, and typically moves a centre by 0.1 eV, or by 0.3 for an early metal's d and 0.7 for a metal's p."}, "notes": ["Our DFT code projects the states on free atoms' orbitals, made orthogonal by Löwdin's method, and our own script averages over energy, so counts and shares are approximate.", "A shell's centre is the mean energy of the middle 80% of its filled states, over all its element's atoms, and its marks are the means around their 10% and 90% points. Its count includes its share of the bonds, so a formally empty shell has one too.", "Energies are from the valence-band top, and states are counted down to −17 eV. A shell may have gaps between its marks, so its centre is a mean and needn't be a level. Weight in a distant band can pull a mark far out, and the centre too.", "The shares of the highest filled and the lowest empty state are means over any states that are degenerate with them. Those within 0.3 eV can differ, since a flatter band nearby can outweigh that state.", "The rest of the states lies in shells that aren't named, such as most elements' outer s, or in no orbital, as between the atoms.", "These states are calculated without spin–orbit coupling, which would split Bi 6p, In 5p and Se 4p, and could mix or swap the make-up of the band edges.", "The remaining notes are on the crystal's structure and ground state.", "The ground state's two gaps alone don't show whether spin–orbit coupling has inverted the bands.", "Without spin–orbit coupling, the gap in r²SCAN+rVV10 of a compound of Pb, Bi or Po can be far wider than the real one, as it is in PbTe and Bi₂Te₃.", "With spin–orbit coupling a gap in r²SCAN+rVV10 is usually too narrow, unless the bands are inverted, so it needn't be nearer the real one than the gap without."], "structure": {"cell": {"a": 4.157, "c": 23.44}, "sites": [["Bi", "3a", 0, 0, 0], ["In", "3a", 0, 0, 0.1759], ["Se", "3a", 0, 0, 0.4023], ["Se", "3a", 0, 0, 0.5879]], "relaxed_in": "r²SCAN+rVV10", "starting_structure": "a calculated one from the Alexandria database"}, "values": {"filled_shells": {"Bi 6s": {"electrons_per_atom": 2.0, "centre_eV": -10.91, "lower_mark_eV": -14.2, "upper_mark_eV": -4.5}, "Bi 6p": {"electrons_per_atom": 2.3, "centre_eV": null, "lower_mark_eV": null, "upper_mark_eV": -2.0}, "In 5s": {"electrons_per_atom": 1.8, "centre_eV": -3.66, "lower_mark_eV": -5.8, "upper_mark_eV": -0.7}, "In 5p": {"electrons_per_atom": 1.1, "centre_eV": null, "lower_mark_eV": null, "upper_mark_eV": -1.3}, "Se 4p": {"electrons_per_atom": 4.5, "centre_eV": -3.1, "lower_mark_eV": -5.7, "upper_mark_eV": -1.2}}, "shares_within_0.3_eV_of_the_valence_band_top_percent": {"Se 4p": 50, "In 5s": 23, "Bi 6p": 13, "Bi 6s": 6, "In 5p": 2, "the rest": 6}, "shares_within_0.3_eV_of_the_conduction_band_bottom_percent": {"In 5p": 38, "Bi 6p": 32, "Se 4p": 13, "In 5s": 3, "the rest": 13}, "shares_of_the_highest_filled_state_percent": {"Se 4p": 39, "Bi 6p": 22, "In 5s": 19, "Bi 6s": 6, "In 5p": 3, "the rest": 11}, "shares_of_the_lowest_empty_state_percent": {"Bi 6p": 39, "Se 4p": 23, "In 5p": 14, "In 5s": 7, "Bi 6s": 2, "the rest": 16}}, "ground_state": {"method": "r²SCAN+rVV10", "program": "our DFT code", "energy_above_hull_meV_per_atom": 115, "magnetic_order": "none"}, "notes_on_the_results": {"notes": ["Part of Bi 6p lies far down, among the s bands, which pull its lower mark down to −10.9 eV, and can pull its centre too, which comes out at −4.42 eV, so neither is given as a value.", "Part of In 5p lies far down, among the s bands, which pull its lower mark down to −13.6 eV, and can pull its centre too, which comes out at −4.79 eV, so neither is given as a value.", "The remaining notes are on the crystal's structure and ground state.", "Another structure of this formula, one built by analogy with a form of TlBiSe₂, in space group R-3m, lies 26 meV per atom below the crystal."]}, "run_times": {"this_property": ["Our DFT code, r²SCAN+rVV10 single point with density of states (4 atoms, 8×8×8 k-mesh, 16×16×16 k-mesh for the density of states): 19 s on 16 vCPUs (AMD EPYC)."]}}